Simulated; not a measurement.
{"formula": "Cm2Cl5", "space_group": "C2/c", "property": "relaxed structure and formation energy", "method": {"name": "r²SCAN", "program": "dft", "known_error": "On compounds of Pa to Cm in our tests, with or without rVV10, it missed over 50 measured formation enthalpies by 0.07 to 0.08 eV per atom and 147 volumes by 2.2% on average."}, "notes": ["DFT took every step of the relaxation. No distortion of lower symmetry was looked for, except any that an order of spins or orbitals brings, so the crystal may be unstable against one.", "The values with spin–orbit coupling rest on a further run, with no atom moved and the spins started along c. All the others leave it out. With Pa to Cm we haven't tested the coupling's effect on the formation energy against measurement, and it can differ much between functionals and between programs.", "The hull is built from a list of measured and predicted phases of these elements, in the same method. Most of those were relaxed by a learned potential and then loosely by DFT, which in a few left the potential's cell as it was.", "In our tests the cohesive energies of Th to Cm missed by up to 1 eV per atom.", "The density takes Cm's mass number as 247.", "A label such as Cl1 counts that element's sites, in the structure's order.", "Our list of phases has no other structure of this formula, so none was compared.", "Nearly all the compounds of Cm from which the hull is built are copies of like elements' compounds, so a missing competing phase is likelier than usual.", "Curium has no stable isotope, so this crystal is radioactive.", "With spin–orbit coupling a gap in r²SCAN is usually too narrow, so it needn't be nearer the real one than the gap without.", "r²SCAN can choose the wrong magnetic order, or give one to a crystal that really has none."], "caution": "Some of these results are doubtful; see the notes after them.", "structure": {"cell": {"a": 15.129, "b": 6.351, "c": 7.411, "beta": 97.95}, "sites": [["Cm", "8f", 0.1099, 0.2186, 0.0834], ["Cl", "4e", 0, 0.9177, 0.25], ["Cl", "8f", 0.0853, 0.3756, 0.4278], ["Cl", "8f", 0.2192, 0.0779, 0.8246]], "relaxed_in": "r²SCAN", "before_relaxation": {"source": "a guess, made by putting other elements into another crystal's structure, with its cell estimated from like compounds, by learned potentials and a fit to DFT's volumes", "space_group": "C2/c", "cell": {"a": 14.859, "b": 6.308, "c": 7.146, "beta": 97.82}, "sites": [["Cm", "8f", 0.1137, 0.2256, 0.0835], ["Cl", "4e", 0, 0.9288, 0.25], ["Cl", "8f", 0.0863, 0.3795, 0.4282], ["Cl", "8f", 0.2175, 0.0827, 0.8166]]}}, "values": {"formation_energy_eV_per_atom": -2.396, "energy_above_hull_meV_per_atom": 35, "cohesive_energy_eV_per_atom": 4.4, "band_gap_eV": 0.14, "gap_is_direct": true, "least_direct_gap_eV": 0.14, "density_g_per_cm3": 6.32, "volume_Å3_per_atom": 25.19, "magnetic_order": "ferromagnetic", "kind_of_order_is_decided_in_this_method": false, "net_moment_μB_per_formula_unit": 13.0, "formation_energy_with_spin_orbit_eV_per_atom": -2.346, "band_gap_with_spin_orbit_eV": 0.0, "dimensions_of_bonding": 3, "is_polar": false, "nearest_neighbours_Å": {"Cm–Cl": 2.81}, "neighbours": {"Cm": "8 Cl at 2.81 to 3.11 Å", "Cl1": "4 Cm (2 at 2.91 and 2 at 2.92 Å)", "Cl2": "3 Cm (1 at 2.81, 1 at 2.83 and 1 at 3.11 Å)", "Cl3": "3 Cm (1 at 2.84, 1 at 2.89 and 1 at 2.94 Å)"}, "lowest_mixture_of_other_formulas": [{"formula": "CmCl3", "space_group": "P6_3/m", "share_of_atoms": 0.952, "formation_energy_eV_per_atom": -2.553}, {"formula": "Cm", "share_of_atoms": 0.048}], "energy_above_that_mixture_meV_per_atom": 35}, "notes_on_the_results": {"notes": ["Through its 8 Cl, Cm shares a face with 1 Cm, edges with 5 Cm, and corners with 5 Cm.", "The formation energy is relative to antiferromagnetic distorted double hcp Cm and Cl₂ molecules.", "The relaxed crystal is itself among the listed phases, one built by analogy with a form of Pu₂Cl₅.", "The magnetic order is undecided, since the lowest states are too close to rank with confidence.", "The gap depends on the order: in r²SCAN and on the same k-points, another state, with opposed spins and no net moment, has a gap that is 0.07 eV wider.", "The band gap is direct, at the zone-boundary point k = (0.5, 0.5, 0). Both edges of the gap belong to the minority spin. The valence bands are as high at a point near k = (0, 0.45, 0), to within 0.01 eV. Here k is in the reciprocal axes of the conventional cell.", "With spin–orbit coupling any gap is at most 0.01 eV.", "In r²SCAN, a gap as narrow as this crystal's is often half the real one, or less."]}, "run_times": {"relaxation_and_ground_state": ["r²SCAN single point (14 atoms, 36 k-points, spin-polarised): 6.3 min on 4 vCPUs (Intel Xeon).", "r²SCAN single point, 16 runs (spin-polarised): from 20 s (14 atoms, 60 k-points, light settings) to 4.6 min (28 atoms, 72 k-points) on 16 vCPUs, summing to 26 min.", "r²SCAN relaxation (14 atoms, 120 k-points, spin-polarised, 10 steps): 7.4 min on 16 vCPUs (Intel Xeon).", "r²SCAN single point with band energies, 3 runs (14 atoms, spin-polarised): from 45 s (36 k-points, bands at 16 k-points) to 98 s (144 k-points, bands at 56 k-points) on 16 vCPUs (Intel Xeon), summing to 3.8 min.", "r²SCAN+SOC single point with band energies (14 atoms, 36 k-points, bands at 16 k-points): 5.7 min on 16 vCPUs (Intel Xeon).", "Together these used 12 vCPU-hours."]}}